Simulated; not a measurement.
{"formula": "CdTiO3", "space_group": "Pmc2_1", "property": "infrared spectrum", "method": {"name": "r²SCAN, from the harmonic vibrations at Γ and the Born charges", "program": "dft", "known_error": "In our tests of r²SCAN on 200 measured infrared and Raman lines of 41 crystals, half of the frequencies were within 1.6% and nine in ten within 7%, soft ones worst, but no intensity was compared with a measurement."}, "notes": ["By symmetry, the optical modes are 13A2, seen in Raman spectra alone; and 16A1 + 12B1 + 16B2, seen in both Raman and infrared spectra.", "Only a few kinds of bond are examined in naming a mode's motion, so it may also stretch others.", "The lines are at their harmonic, transverse frequencies. Stability away from Γ wasn't calculated. Intensities are areas, averaged over directions and for a mole of the formula as it's written. A relative one has the largest as 100, and is null where symmetry forbids the line. Brackets give the direction of the field that is absorbed. Only the main shares of the kinetic energy are given.", "The remaining notes are on the crystal's structure and ground state.", "A real form can lie above another if it is made at high pressure or temperature. DFT can also misrank two forms, as r²SCAN puts rutile above anatase, and hcp Co above bcc.", "The gap in r²SCAN is typically 20 to 30% too narrow, by our tests."], "caution": "Some of these results are doubtful; see the notes after them.", "structure": {"cell": {"a": 7.612, "b": 5.32, "c": 5.442}, "sites": [["Cd", "2a", 0, 0.2372, 0], ["Cd", "2b", 0.5, 0.2537, 0.0816], ["Ti", "4c", 0.2493, 0.2549, 0.5315], ["O", "2a", 0, 0.3424, 0.5796], ["O", "2b", 0.5, 0.1605, 0.5208], ["O", "4c", 0.2014, 0.0516, 0.2541], ["O", "4c", 0.2971, 0.4505, 0.8487]], "relaxed_in": "r²SCAN", "starting_structure": "a calculated one from the Materials Project"}, "values": {"infrared_active_lines": 44, "strongest_line_cm-1": 33, "its_intensity_km_per_mol": 2109, "total_intensity_km_per_mol": 9205, "highest_polar_longitudinal_frequency_cm-1": 762, "lines": [{"frequency_cm-1": 33, "symmetry": "B1 (∥ a)", "relative_intensity": 100, "raman_active": true, "kinetic_energy": "O 72%, Ti 24%", "motion": "stretches Ti–O"}, {"frequency_cm-1": 85, "symmetry": "A1 (∥ c)", "relative_intensity": 4, "raman_active": true, "kinetic_energy": "Cd 78%"}, {"frequency_cm-1": 87, "symmetry": "A2", "relative_intensity": null, "raman_active": true, "kinetic_energy": "Cd 85%"}, {"frequency_cm-1": 89, "symmetry": "B2 (∥ b)", "relative_intensity": 3, "raman_active": true, "kinetic_energy": "Cd 88%"}, {"frequency_cm-1": 97, "symmetry": "A2", "relative_intensity": null, "raman_active": true, "kinetic_energy": "Ti 99%"}, {"frequency_cm-1": 97, "symmetry": "A1 (∥ c)", "relative_intensity": 0, "raman_active": true, "kinetic_energy": "Cd 97%"}, {"frequency_cm-1": 110, "symmetry": "B2 (∥ b)", "relative_intensity": 5, "raman_active": true, "kinetic_energy": "Cd 95%"}, {"frequency_cm-1": 114, "symmetry": "A2", "relative_intensity": null, "raman_active": true, "kinetic_energy": "Cd 84%"}, {"frequency_cm-1": 121, "symmetry": "A1 (∥ c)", "relative_intensity": 3, "raman_active": true, "kinetic_energy": "Cd 64%, O 32%"}, {"frequency_cm-1": 125, "symmetry": "B1 (∥ a)", "relative_intensity": 0, "raman_active": true, "kinetic_energy": "Ti 49%, Cd 45%"}, {"frequency_cm-1": 132, "symmetry": "B2 (∥ b)", "relative_intensity": 11, "raman_active": true, "kinetic_energy": "Cd 82%"}, {"frequency_cm-1": 137, "symmetry": "B1 (∥ a)", "relative_intensity": 12, "raman_active": true, "kinetic_energy": "Ti 59%, Cd 24%, O 17%"}, {"frequency_cm-1": 142, "symmetry": "A2", "relative_intensity": null, "raman_active": true, "kinetic_energy": "Ti 65%, Cd 20%"}, {"frequency_cm-1": 156, "symmetry": "B1 (∥ a)", "relative_intensity": 2, "raman_active": true, "kinetic_energy": "Cd 57%, Ti 35%"}, {"frequency_cm-1": 163, "symmetry": "B2 (∥ b)", "relative_intensity": 47, "raman_active": true, "kinetic_energy": "O 42%, Ti 37%, Cd 21%"}, {"frequency_cm-1": 166, "symmetry": "A1 (∥ c)", "relative_intensity": 0, "raman_active": true, "kinetic_energy": "Cd 44%, Ti 42%"}, {"frequency_cm-1": 174, "symmetry": "B2 (∥ b)", "relative_intensity": 4, "raman_active": true, "kinetic_energy": "O 39%, Cd 38%, Ti 23%"}, {"frequency_cm-1": 183, "symmetry": "A2", "relative_intensity": null, "raman_active": true, "kinetic_energy": "O 79%, Ti 16%"}, {"frequency_cm-1": 187, "symmetry": "A1 (∥ c)", "relative_intensity": 20, "raman_active": true, "kinetic_energy": "O 57%, Cd 37%"}, {"frequency_cm-1": 195, "symmetry": "A1 (∥ c)", "relative_intensity": 79, "raman_active": true, "kinetic_energy": "O 71%, Ti 23%", "motion": "stretches Ti–O"}, {"frequency_cm-1": 203, "symmetry": "B2 (∥ b)", "relative_intensity": 36, "raman_active": true, "kinetic_energy": "O 89%"}, {"frequency_cm-1": 214, "symmetry": "B1 (∥ a)", "relative_intensity": 0, "raman_active": true, "kinetic_energy": "O 98%"}, {"frequency_cm-1": 228, "symmetry": "A1 (∥ c)", "relative_intensity": 0, "raman_active": true, "kinetic_energy": "O 85%"}, {"frequency_cm-1": 249, "symmetry": "B1 (∥ a)", "relative_intensity": 11, "raman_active": true, "kinetic_energy": "O 74%, Ti 15%", "motion": "stretches Ti–O"}, {"frequency_cm-1": 281, "symmetry": "B2 (∥ b)", "relative_intensity": 3, "raman_active": true, "kinetic_energy": "O 80%, Ti 16%"}, {"frequency_cm-1": 286, "symmetry": "A2", "relative_intensity": null, "raman_active": true, "kinetic_energy": "O 97%"}, {"frequency_cm-1": 300, "symmetry": "A1 (∥ c)", "relative_intensity": 0, "raman_active": true, "kinetic_energy": "O 95%"}, {"frequency_cm-1": 304, "symmetry": "B2 (∥ b)", "relative_intensity": 8, "raman_active": true, "kinetic_energy": "O 80%"}, {"frequency_cm-1": 309, "symmetry": "A2", "relative_intensity": null, "raman_active": true, "kinetic_energy": "O 98%"}, {"frequency_cm-1": 324, "symmetry": "A1 (∥ c)", "relative_intensity": 4, "raman_active": true, "kinetic_energy": "O 51%, Ti 46%"}, {"frequency_cm-1": 331, "symmetry": "B1 (∥ a)", "relative_intensity": 2, "raman_active": true, "kinetic_energy": "O 72%, Ti 27%"}, {"frequency_cm-1": 334, "symmetry": "A1 (∥ c)", "relative_intensity": 7, "raman_active": true, "kinetic_energy": "O 53%, Ti 39%"}, {"frequency_cm-1": 360, "symmetry": "B1 (∥ a)", "relative_intensity": 4, "raman_active": true, "kinetic_energy": "O 58%, Ti 41%", "motion": "stretches Ti–O"}, {"frequency_cm-1": 366, "symmetry": "B2 (∥ b)", "relative_intensity": 0, "raman_active": true, "kinetic_energy": "O 91%"}, {"frequency_cm-1": 367, "symmetry": "A2", "relative_intensity": null, "raman_active": true, "kinetic_energy": "Ti 81%, O 18%", "motion": "stretches Ti–O"}, {"frequency_cm-1": 383, "symmetry": "A1 (∥ c)", "relative_intensity": 0, "raman_active": true, "kinetic_energy": "O 98%"}, {"frequency_cm-1": 390, "symmetry": "B2 (∥ b)", "relative_intensity": 9, "raman_active": true, "kinetic_energy": "Ti 75%, O 24%"}, {"frequency_cm-1": 412, "symmetry": "B2 (∥ b)", "relative_intensity": 0, "raman_active": true, "kinetic_energy": "O 80%, Ti 20%"}, {"frequency_cm-1": 414, "symmetry": "A1 (∥ c)", "relative_intensity": 0, "raman_active": true, "kinetic_energy": "O 86%", "motion": "stretches Ti–O"}, {"frequency_cm-1": 424, "symmetry": "A2", "relative_intensity": null, "raman_active": true, "kinetic_energy": "O 100%", "motion": "stretches Ti–O"}, {"frequency_cm-1": 450, "symmetry": "B2 (∥ b)", "relative_intensity": 1, "raman_active": true, "kinetic_energy": "O 53%, Ti 45%"}, {"frequency_cm-1": 457, "symmetry": "A2", "relative_intensity": null, "raman_active": true, "kinetic_energy": "O 99%"}, {"frequency_cm-1": 459, "symmetry": "B2 (∥ b)", "relative_intensity": 2, "raman_active": true, "kinetic_energy": "O 89%"}, {"frequency_cm-1": 471, "symmetry": "B1 (∥ a)", "relative_intensity": 0, "raman_active": true, "kinetic_energy": "O 99%", "motion": "stretches Ti–O"}, {"frequency_cm-1": 478, "symmetry": "A1 (∥ c)", "relative_intensity": 0, "raman_active": true, "kinetic_energy": "O 95%"}, {"frequency_cm-1": 494, "symmetry": "B2 (∥ b)", "relative_intensity": 0, "raman_active": true, "kinetic_energy": "O 99%"}, {"frequency_cm-1": 495, "symmetry": "A2", "relative_intensity": null, "raman_active": true, "kinetic_energy": "O 93%", "motion": "stretches Ti–O"}, {"frequency_cm-1": 495, "symmetry": "B1 (∥ a)", "relative_intensity": 17, "raman_active": true, "kinetic_energy": "O 100%", "motion": "stretches Ti–O"}, {"frequency_cm-1": 500, "symmetry": "A2", "relative_intensity": null, "raman_active": true, "kinetic_energy": "O 92%", "motion": "stretches Ti–O"}, {"frequency_cm-1": 501, "symmetry": "A1 (∥ c)", "relative_intensity": 9, "raman_active": true, "kinetic_energy": "O 79%, Ti 21%", "motion": "stretches Ti–O"}, {"frequency_cm-1": 528, "symmetry": "A1 (∥ c)", "relative_intensity": 10, "raman_active": true, "kinetic_energy": "O 80%, Ti 20%", "motion": "stretches Ti–O"}, {"frequency_cm-1": 530, "symmetry": "B2 (∥ b)", "relative_intensity": 17, "raman_active": true, "kinetic_energy": "O 99%", "motion": "stretches Ti–O"}, {"frequency_cm-1": 531, "symmetry": "B1 (∥ a)", "relative_intensity": 2, "raman_active": true, "kinetic_energy": "O 75%, Ti 25%", "motion": "stretches Ti–O"}, {"frequency_cm-1": 583, "symmetry": "A1 (∥ c)", "relative_intensity": 2, "raman_active": true, "kinetic_energy": "O 67%, Ti 33%", "motion": "stretches Ti–O"}, {"frequency_cm-1": 699, "symmetry": "B1 (∥ a)", "relative_intensity": 0, "raman_active": true, "kinetic_energy": "O 99%", "motion": "stretches Ti–O"}, {"frequency_cm-1": 759, "symmetry": "B2 (∥ b)", "relative_intensity": 0, "raman_active": true, "kinetic_energy": "O 97%", "motion": "stretches Ti–O"}, {"frequency_cm-1": 784, "symmetry": "A2", "relative_intensity": null, "raman_active": true, "kinetic_energy": "O 99%", "motion": "stretches Ti–O"}]}, "ground_state": {"method": "r²SCAN", "program": "dft", "energy_above_hull_meV_per_atom": 26, "magnetic_order": "none"}, "notes_on_the_results": {"notes": ["The Born charges, as means over directions and each element's atoms, are 2.57 for Cd, 6.58 for Ti and −3.05 for O. A line's dipole needn't follow from the mean Born charges, since their principal values run from −5.26 to −1.76 for O.", "The polar mode at 33 cm⁻¹ is so soft that a small error in the forces would move it far.", "The remaining notes are on the crystal's structure and ground state.", "The crystal lies 26 meV per atom above another structure of this formula, one from the Materials Project in space group R-3."]}, "run_times": {"this_property": ["r²SCAN DFPT Γ-point phonons, permittivity and Born charges with their ground state (20 atoms, 72 k-points, further k-points of its own for the field's response): 2.0 min on 16 vCPUs (Intel Xeon).", "r²SCAN DFPT Γ-point phonons with their ground state (20 atoms, 280 k-points): 4.5 min on 16 vCPUs (Intel Xeon).", "Together these used 1.7 vCPU-hours."]}}